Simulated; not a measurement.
{"material": "BiSc₀.₅Lu₀.₅O₃/PbTiO₃ on PrScO₃(001)", "family": "junctions of perovskite oxides", "design": {"substrate": "PrScO3", "face": "001", "first": "BiSc0.5Lu0.5O3", "second": "PbTiO3"}, "junction": "BiSc₀.₅Lu₀.₅O₃/PbTiO₃ on PrScO₃(001)", "structure": "perovskite", "substrate": "PrScO₃", "face": "(001)", "method": {"program": "dft", "version": "0.2.0 for most permittivities and relaxations of superlattices", "settings": "PAW at 520 eV. Each layer is relaxed in r²SCAN as a strained bulk crystal. Its band edges are those of a dielectric-dependent hybrid, which is PBE0 with its share of exact exchange set once to the inverse of the layer's electronic permittivity in r²SCAN. r²SCAN adds the shifts from a finer k-mesh and from spin–orbit coupling. The potentials at the atoms of an r²SCAN superlattice line up the two layers, whose middles are held while the interfaces relax, and the barriers are the mean of its two interfaces'."}, "check_against_measurements": {"summary": "The barrier for holes was compared with five measured junctions (Schafranek et al., 2011; Treske et al., 2015; Baniecki et al., 2017; Kim et al., 2019; Hoffmann et al., 2026), which are too few for a verdict. Two of the five are photoemission values that their authors think 0.3 and 0.4 eV too small, and two more junctions were left out since laboratories disagree. Its mean error was 0.58 eV in a value, more than the measured values' mean size of 0.34 eV, and 0.43 eV in a change between two junctions, which beats predicting no change (0.73 eV) only through one of the five. Two barriers calculated as 1.1 eV were measured as 0.16 and 0.30 eV, and one calculated as −0.54 eV as 0.15 eV. HSE06, which hadn't been chosen beforehand, did better on the same five, with 0.37 eV in a value and 0.16 eV in a change. The barrier for electrons did worse than predicting no change, with a mean error of 1.2 eV on six junctions, whose values were derived from valence offsets and gaps, or from tunnelling fits that their authors call underestimates (Kim et al., 2017 and 2019; Cho et al., 2021). Alloys and the gaps are unchecked.", "properties": {"barrier for holes": {"bar": "missed, with too few cases, an error in a change of 0.43 eV, against a bar of 0.35 and 0.73 for predicting no change, and an error in a value of 0.58 eV, against a bar of 0.17", "least_change_taken_as_resolved": "0.75 eV"}}, "failed": {"barrier for electrons": "an error in a change of 0.83 eV, against a bar of 0.13 and 0.27 for predicting no change"}}, "warnings": "An alloy is one small ordered cell, the interfaces are undoped, and the atoms don't vibrate. Whether a layer could be grown, or would relax its strain, separate or take another structure, is untested. Each bulk layer keeps a centre of inversion, so a ferroelectric is calculated unpolarised. The superlattice's free planes can polarise. In five junctions with a titanate, barring their moves in the plane changed the r²SCAN line-up by up to 0.05 eV. Relaxed in the DFT code's r²SCAN, eleven alloys' lattice constants lay from 0.1% below to 0.8% above the interpolated ones, so an alloy's strains can be out by that much. Two B cations in equal amounts are in rock-salt order, whose gap may be far from a random alloy's. The layers share an AO plane at one interface and a BO₂ plane at the other, and the barriers are the mean of the two. Those planes leave no charge even where the cations' valences differ, so any electron gas is left out.", "definitions": "The barrier for electrons is the second layer's conduction edge less the first's, and that for holes is the first's valence edge less the second's. Of the four methods, the last is the result, and the only one that the check against measurements speaks of. The substrate only sets the lattice in the plane. Strain is positive under tension, against a lattice that in an alloy is interpolated linearly between calculated ones.", "barriers_from_the_first_layer_into_the_second_eV": {"r²SCAN": {"electrons": -1.511, "holes": -0.068}, "HSE06": {"electrons": -1.264, "holes": -0.145}, "dielectric-dependent hybrid": {"electrons": -1.446, "holes": -0.32}, "that hybrid with spin–orbit coupling": {"electrons": -0.963, "holes": -0.323}}, "calculated_alignment": "straddling (type I)", "layers": [{"material": "BiSc₀.₅Lu₀.₅O₃", "is_an_ordered_model_of_an_alloy": true, "strains_along_the_cell_vectors_in_the_plane_percent": [-1.43, -1.43], "principal_strains_in_the_plane_percent": [-1.43, -1.43], "strain_along_the_growth_percent": 1.08, "mean_bonds_A": {"Sc–O": 2.118, "Lu–O": 2.21}, "mean_B_O_B_angles_degrees": {"in the plane": 140.0, "across the plane": 140.8}, "electronic_permittivity_r2scan": 5.76, "share_of_exact_exchange": 0.174, "orbitals_of_the_edges_r2scan": {"valence": {"O 2p": 0.783, "Lu 4f": 0.027, "Bi 6s": 0.18, "Bi 6p": 0.007}, "conduction": {"O 2s": 0.144, "O 2p": 0.13, "Sc 3d": 0.101, "Lu 6s": 0.015, "Lu 5d": 0.075, "Bi 6p": 0.523}}, "gap_eV": {"r²SCAN": 3.272, "HSE06": 3.924, "dielectric-dependent hybrid": 4.096, "that hybrid with spin–orbit coupling": 3.589}, "structure_before_relaxing_A": {"symbols": ["O", "O", "O", "O", "O", "O", "O", "O", "O", "O", "O", "O", "Sc", "Lu", "Lu", "Sc", "Bi", "Bi", "Bi", "Bi"], "cell": [[5.708, 0.0, 0.0], [0.0, 5.708, 0.0], [0.0, 0.0, 8.260239]], "positions": [[1.2843, 1.5697, -0.206524], [4.1383, 1.2843, 0.206524], [1.5697, 4.4237, -0.206524], [4.4237, 4.1383, 0.206524], [0.285375, 0.0, 2.06506], [2.568625, 2.854, 2.06506], [1.2843, 1.5697, 4.336644], [4.1383, 1.2843, 3.923596], [1.5697, 4.4237, 4.336644], [4.4237, 4.1383, 3.923596], [-0.285375, 0.0, 6.19518], [3.139375, 2.854, 6.19518], [0.0, 0.0, 0.0], [2.854, 2.854, 0.0], [0.0, 0.0, 4.13012], [2.854, 2.854, 4.13012], [2.854, 0.0, 2.06506], [0.0, 2.854, 2.06506], [2.854, 0.0, 6.19518], [0.0, 2.854, 6.19518]]}, "structure_after_relaxing_A": {"symbols": ["O", "O", "O", "O", "O", "O", "O", "O", "O", "O", "O", "O", "Sc", "Lu", "Lu", "Sc", "Bi", "Bi", "Bi", "Bi"], "cell": [[5.708, 0.0, 0.0], [0.0, 5.708, 0.0], [-0.000145, 0.0, 8.277661]], "positions": [[0.984417, 1.77255, 7.798814], [3.94597, 1.042646, 0.528637], [1.761885, 4.665354, 7.749024], [4.723437, 3.93545, 0.478847], [0.710011, 0.192299, 2.025257], [2.143917, 3.046299, 2.113574], [1.091897, 1.811354, 4.667467], [3.83849, 1.08145, 3.659983], [1.869365, 4.62655, 4.617678], [4.615957, 3.896646, 3.610194], [4.997844, -0.192299, 6.252405], [3.563938, 2.661701, 6.164087], [-0.0, 0.0, 0.0], [2.854, 2.854, 0.0], [-7.3e-05, 0.0, 4.138831], [2.853927, 2.854, 4.138831], [2.909883, -0.204022, 2.091136], [-0.055956, 2.649978, 2.047694], [2.797971, 0.204022, 6.186525], [0.055811, 3.058022, 6.229967]]}}, {"material": "PbTiO₃", "is_an_ordered_model_of_an_alloy": false, "strains_along_the_cell_vectors_in_the_plane_percent": [2.59, 2.59], "principal_strains_in_the_plane_percent": [2.59, 2.59], "strain_along_the_growth_percent": -2.06, "mean_bonds_A": {"Ti–O": 1.993}, "mean_B_O_B_angles_degrees": {"in the plane": 172.3, "across the plane": 170.1}, "electronic_permittivity_r2scan": 7.64, "share_of_exact_exchange": 0.131, "orbitals_of_the_edges_r2scan": {"valence": {"O 2p": 0.743, "Pb 6s": 0.255}, "conduction": {"O 2p": 0.006, "Ti 3d": 0.992}}, "gap_eV": {"r²SCAN": 1.693, "HSE06": 2.516, "dielectric-dependent hybrid": 2.33, "that hybrid with spin–orbit coupling": 2.304}, "structure_before_relaxing_A": {"symbols": ["O", "O", "O", "O", "O", "O", "O", "O", "O", "O", "O", "O", "Ti", "Ti", "Ti", "Ti", "Pb", "Pb", "Pb", "Pb"], "cell": [[5.708, 0.0, 0.0], [0.0, 5.708, 0.0], [0.0, 0.0, 7.749282]], "positions": [[1.2843, 1.5697, -0.193724], [4.1383, 1.2843, 0.193724], [1.5697, 4.4237, -0.193724], [4.4237, 4.1383, 0.193724], [0.285411, 0.0, 1.93732], [2.568589, 2.854, 1.93732], [1.2843, 1.5697, 4.068365], [4.1383, 1.2843, 3.680917], [1.5697, 4.4237, 4.068365], [4.4237, 4.1383, 3.680917], [-0.285411, 0.0, 5.811961], [3.139411, 2.854, 5.811961], [0.0, 0.0, 0.0], [2.854, 2.854, 0.0], [0.0, 0.0, 3.874641], [2.854, 2.854, 3.874641], [2.854, 0.0, 1.93732], [0.0, 2.854, 1.93732], [2.854, 0.0, 5.811961], [0.0, 2.854, 5.811961]]}, "structure_after_relaxing_A": {"symbols": ["O", "O", "O", "O", "O", "O", "O", "O", "O", "O", "O", "O", "Ti", "Ti", "Ti", "Ti", "Pb", "Pb", "Pb", "Pb"], "cell": [[5.708, 0.0, 0.0], [0.0, 5.708, 0.0], [0.0, 0.0, 7.706735]], "positions": [[1.42673, 1.427268, 7.57139], [4.28073, 1.426732, 0.135345], [1.42727, 4.281268, 7.57139], [4.28127, 4.280732, 0.135345], [0.167413, -7e-06, 1.926684], [2.686587, 2.853993, 1.926684], [1.42673, 1.427268, 3.988713], [4.28073, 1.426732, 3.718022], [1.42727, 4.281268, 3.988713], [4.28127, 4.280732, 3.718022], [5.540587, 7e-06, 5.780051], [3.021413, 2.854007, 5.780051], [0.0, 0.0, 0.0], [2.854, 2.854, 0.0], [0.0, 0.0, 3.853368], [2.854, 2.854, 3.853368], [2.895014, -2.8e-05, 1.926684], [-0.041014, 2.853972, 1.926684], [2.812986, 2.8e-05, 5.780051], [0.041014, 2.854028, 5.780051]]}}], "superlattice": {"thicknesses_A": {"BiSc₀.₅Lu₀.₅O₃": 22.8, "PbTiO₃": 25.0}, "atoms_held": [1, 3, 6, 8, 11, 14, 17, 20, 23, 26, 29, 31, 34, 36, 39, 42, 45, 48, 51, 53, 56, 59, 63, 66, 70, 73, 76, 79, 82, 85, 89, 92, 95, 98, 102, 105, 108, 111, 115, 118], "structure_before_relaxing_A": {"symbols": ["O", "O", "O", "O", "O", "O", "O", "O", "O", "O", "O", "O", "O", "O", "O", "O", "O", "O", "O", "O", "O", "O", "O", "O", "O", "O", "O", "O", "O", "O", "O", "O", "O", "Sc", "Sc", "Sc", "Lu", "Lu", "Lu", "Lu", "Lu", "Sc", "Sc", "Sc", "Bi", "Bi", "Bi", "Bi", "Bi", "Bi", "Bi", "Bi", "Bi", "Bi", "Bi", "O", "O", "O", "O", "O", "O", "O", "O", "O", "O", "O", "O", "O", "O", "O", "O", "O", "O", "O", "O", "O", "O", "O", "O", "O", "O", "O", "O", "O", "O", "O", "O", "O", "O", "O", "O", "O", "O", "O", "Ti", "Ti", "Ti", "Ti", "Ti", "Ti", "Ti", "Ti", "Ti", "Ti", "Ti", "Ti", "Ti", "Pb", "Pb", "Pb", "Pb", "Pb", "Pb", "Pb", "Pb", "Pb", "Pb", "Pb", "Pb", "Pb"], "cell": [[5.708, 0.0, 0.0], [0.0, 5.708, 0.0], [-0.000399, 0.0, 47.810456]], "positions": [[0.984163, 1.77255, 47.331609], [0.984417, 1.77255, 7.798814], [0.984272, 1.77255, 16.076475], [3.945825, 1.042646, 8.806298], [3.94568, 1.042646, 17.083959], [1.761631, 4.665354, 47.281819], [1.761885, 4.665354, 7.749024], [1.76174, 4.665354, 16.026685], [4.723292, 3.93545, 8.756508], [4.723147, 3.93545, 17.034169], [0.710011, 0.192299, 2.025257], [0.709866, 0.192299, 10.302918], [0.709721, 0.192299, 18.580579], [2.143917, 3.046299, 2.113574], [2.143772, 3.046299, 10.391235], [2.143627, 3.046299, 18.668896], [1.091897, 1.811354, 4.667467], [1.091752, 1.811354, 12.945128], [1.091607, 1.811354, 21.222789], [3.83849, 1.08145, 3.659983], [3.838345, 1.08145, 11.937644], [3.8382, 1.08145, 20.215305], [1.869365, 4.62655, 4.617678], [1.86922, 4.62655, 12.895339], [1.869075, 4.62655, 21.173], [4.615957, 3.896646, 3.610194], [4.615812, 3.896646, 11.887855], [4.615667, 3.896646, 20.165516], [4.997844, 5.515701, 6.252405], [4.997699, 5.515701, 14.530066], [3.563938, 2.661701, 6.164087], [3.563793, 2.661701, 14.441748], [3.563648, 2.661701, 22.719409], [0.0, 0.0, -0.0], [5.707855, 0.0, 8.277661], [5.70771, 0.0, 16.555322], [2.853855, 2.854, 8.277661], [2.85371, 2.854, 16.555322], [5.707927, 0.0, 4.138831], [5.707782, 0.0, 12.416492], [5.707637, 0.0, 20.694153], [2.853927, 2.854, 4.138831], [2.853782, 2.854, 12.416492], [2.853637, 2.854, 20.694153], [2.909883, 5.503978, 2.091136], [2.909738, 5.503978, 10.368797], [2.909593, 5.503978, 18.646458], [5.652044, 2.649978, 2.047694], [5.651899, 2.649978, 10.325355], [5.651754, 2.649978, 18.603016], [2.797971, 0.204022, 6.186525], [2.797826, 0.204022, 14.464186], [0.055811, 3.058022, 6.229967], [0.055666, 3.058022, 14.507628], [0.055521, 3.058022, 22.785289], [1.426331, 1.427268, 24.554906], [1.426331, 1.427268, 32.261641], [1.426331, 1.427268, 39.968376], [4.280331, 1.426732, 24.825596], [4.280331, 1.426732, 32.532331], [4.280331, 1.426732, 40.239066], [4.28073, 1.426732, 0.135345], [1.426871, 4.281268, 24.554906], [1.426871, 4.281268, 32.261641], [1.426871, 4.281268, 39.968376], [4.280871, 4.280732, 24.825596], [4.280871, 4.280732, 32.532331], [4.280871, 4.280732, 40.239066], [4.28127, 4.280732, 0.135345], [0.167014, 5.707993, 26.616935], [0.167014, 5.707993, 34.32367], [0.167014, 5.707993, 42.030405], [2.686188, 2.853993, 26.616935], [2.686188, 2.853993, 34.32367], [2.686188, 2.853993, 42.030405], [1.426331, 1.427268, 28.678964], [1.426331, 1.427268, 36.385699], [1.426331, 1.427268, 44.092434], [4.280331, 1.426732, 28.408273], [4.280331, 1.426732, 36.115008], [4.280331, 1.426732, 43.821743], [1.426871, 4.281268, 28.678964], [1.426871, 4.281268, 36.385699], [1.426871, 4.281268, 44.092434], [4.280871, 4.280732, 28.408273], [4.280871, 4.280732, 36.115008], [4.280871, 4.280732, 43.821743], [5.540188, 7e-06, 22.763567], [5.540188, 7e-06, 30.470302], [5.540188, 7e-06, 38.177037], [5.540188, 7e-06, 45.883772], [3.021014, 2.854007, 30.470302], [3.021014, 2.854007, 38.177037], [3.021014, 2.854007, 45.883772], [5.707601, 0.0, 24.690251], [5.707601, 0.0, 32.396986], [5.707601, 0.0, 40.103721], [2.853601, 2.854, 24.690251], [2.853601, 2.854, 32.396986], [2.853601, 2.854, 40.103721], [2.854, 2.854, -0.0], [5.707601, 0.0, 28.543619], [5.707601, 0.0, 36.250354], [5.707601, 0.0, 43.957089], [2.853601, 2.854, 28.543619], [2.853601, 2.854, 36.250354], [2.853601, 2.854, 43.957089], [2.894615, 5.707972, 26.616935], [2.894615, 5.707972, 34.32367], [2.894615, 5.707972, 42.030405], [5.666587, 2.853972, 26.616935], [5.666587, 2.853972, 34.32367], [5.666587, 2.853972, 42.030405], [2.812587, 2.8e-05, 22.763567], [2.812587, 2.8e-05, 30.470302], [2.812587, 2.8e-05, 38.177037], [2.812587, 2.8e-05, 45.883772], [0.040615, 2.854028, 30.470302], [0.040615, 2.854028, 38.177037], [0.040615, 2.854028, 45.883772]]}, "structure_after_relaxing_A": {"symbols": ["O", "O", "O", "O", "O", "O", "O", "O", "O", "O", "O", "O", "O", "O", "O", "O", "O", "O", "O", "O", "O", "O", "O", "O", "O", "O", "O", "O", "O", "O", "O", "O", "O", "Sc", "Sc", "Sc", "Lu", "Lu", "Lu", "Lu", "Lu", "Sc", "Sc", "Sc", "Bi", "Bi", "Bi", "Bi", "Bi", "Bi", "Bi", "Bi", "Bi", "Bi", "Bi", "O", "O", "O", "O", "O", "O", "O", "O", "O", "O", "O", "O", "O", "O", "O", "O", "O", "O", "O", "O", "O", "O", "O", "O", "O", "O", "O", "O", "O", "O", "O", "O", "O", "O", "O", "O", "O", "O", "O", "Ti", "Ti", "Ti", "Ti", "Ti", "Ti", "Ti", "Ti", "Ti", "Ti", "Ti", "Ti", "Ti", "Pb", "Pb", "Pb", "Pb", "Pb", "Pb", "Pb", "Pb", "Pb", "Pb", "Pb", "Pb", "Pb"], "cell": [[5.708, 0.0, 0.0], [0.0, 5.708, 0.0], [-0.000399, 0.0, 47.810456]], "positions": [[1.314884, 1.689885, 47.705385], [0.984417, 1.77255, 7.798814], [0.986202, 1.791247, 16.080909], [3.945825, 1.042646, 8.806298], [4.03102, 1.119717, 17.119391], [1.79806, 4.525282, 47.775126], [1.761885, 4.665354, 7.749024], [1.769219, 4.686228, 16.020116], [4.723292, 3.93545, 8.756508], [4.740828, 3.9486, 17.02495], [0.630086, 0.135901, 2.088379], [0.709866, 0.192299, 10.302918], [0.675077, 0.30414, 18.535669], [2.394275, 3.077375, 2.063493], [2.143772, 3.046299, 10.391235], [2.134511, 2.972694, 18.611995], [1.166634, 1.793315, 4.711056], [1.091752, 1.811354, 12.945128], [1.001979, 1.851584, 21.162274], [4.077351, 1.276163, 3.513487], [3.838345, 1.08145, 11.937644], [3.830367, 1.117815, 20.166409], [1.934365, 4.659833, 4.554392], [1.86922, 4.62655, 12.895339], [1.881314, 4.70466, 20.717761], [4.591454, 3.949081, 3.647624], [4.615812, 3.896646, 11.887855], [4.647579, 3.809628, 20.609251], [4.994462, 5.517564, 6.270693], [4.997699, 5.515701, 14.530066], [3.583409, 2.644317, 6.177744], [3.563793, 2.661701, 14.441748], [3.182683, 2.857476, 22.765274], [0.041357, -0.07802, 0.125491], [5.707855, 0.0, 8.277661], [5.676759, 0.008051, 16.517448], [2.853855, 2.854, 8.277661], [2.87116, 2.867978, 16.545476], [5.710025, 0.005844, 4.15913], [5.707782, 0.0, 12.416492], [5.679074, 0.028567, 20.63645], [2.887001, 2.83708, 4.14511], [2.853782, 2.854, 12.416492], [2.705907, 2.829327, 20.660662], [2.798748, 5.323139, 1.978973], [2.909738, 5.503978, 10.368797], [2.807008, 5.499663, 18.709113], [5.407064, 2.606599, 2.064952], [5.651899, 2.649978, 10.325355], [5.633151, 2.577544, 18.566806], [2.7885, 0.193437, 6.200738], [2.797826, 0.204022, 14.464186], [0.060847, 3.044321, 6.219256], [0.055666, 3.058022, 14.507628], [-0.309232, 3.113927, 22.645184], [1.486487, 1.428851, 24.572828], [1.426331, 1.427268, 32.261641], [1.437498, 1.525922, 39.988692], [4.359124, 1.38186, 24.732863], [4.280331, 1.426732, 32.532331], [4.278228, 1.495287, 40.212641], [4.101085, 1.378843, 0.453968], [1.580954, 4.275969, 24.64753], [1.426871, 4.281268, 32.261641], [1.428138, 4.382176, 39.994493], [4.403224, 4.237037, 24.821761], [4.280871, 4.280732, 32.532331], [4.292453, 4.348307, 40.21314], [4.463719, 4.074785, 0.52286], [0.22147, 5.70234, 26.625117], [0.167014, 5.707993, 34.32367], [0.153642, 5.855184, 42.041314], [2.926929, 2.782448, 26.618226], [2.686188, 2.853993, 34.32367], [2.719123, 2.992592, 42.047995], [1.521935, 1.405901, 28.644935], [1.426331, 1.427268, 36.385699], [1.441042, 1.550294, 44.087406], [4.368777, 1.408866, 28.500414], [4.280331, 1.426732, 36.115008], [4.300132, 1.54058, 43.867982], [1.533052, 4.258767, 28.611546], [1.426871, 4.281268, 36.385699], [1.450841, 4.392397, 44.091501], [4.382652, 4.259445, 28.460768], [4.280871, 4.280732, 36.115008], [4.288038, 4.371252, 43.864273], [5.721673, -0.294877, 22.798215], [5.682795, -0.032073, 30.471792], [5.540188, 7e-06, 38.177037], [5.54543, 0.148898, 45.869504], [3.067872, 2.85116, 30.475355], [3.021014, 2.854007, 38.177037], [3.074975, 2.980576, 45.949701], [5.530442, 0.013171, 24.726566], [5.707601, 0.0, 32.396986], [5.685402, -0.156539, 40.107898], [2.694993, 2.835703, 24.682285], [2.853601, 2.854, 32.396986], [2.878374, 2.697188, 40.109165], [2.749934, 2.760767, 0.109921], [5.528554, 0.001714, 28.545318], [5.707601, 0.0, 36.250354], [5.69345, -0.171743, 43.987215], [2.696469, 2.833113, 28.555932], [2.853601, 2.854, 36.250354], [2.87261, 2.69756, 43.994307], [2.594463, 5.694128, 26.628136], [2.894615, 5.707972, 34.32367], [2.817618, 5.41139, 42.030224], [5.413756, 2.876797, 26.611266], [5.666587, 2.853972, 34.32367], [5.736526, 2.557822, 42.032237], [2.557356, 0.058188, 22.7565], [2.623713, -3.9e-05, 30.494212], [2.812587, 2.8e-05, 38.177037], [2.833296, -0.245071, 45.853962], [-0.159831, 2.875118, 30.473694], [0.040615, 2.854028, 38.177037], [-0.041258, 2.586037, 45.853453]]}}, "run_times": ["r²SCAN relaxation of a strained layer in the DFT code, 4 runs (20 atoms): 26 to 152 s each on 16 vCPUs (AMD EPYC, Intel Xeon).", "r²SCAN bands and permittivity of a strained layer in the DFT code, 2 runs (20 atoms): 70 to 209 s each on 16 vCPUs (AMD EPYC, Intel Xeon).", "r²SCAN, HSE06, dielectric-dependent hybrid and spin–orbit levels of a strained layer in the DFT code, 2 runs (20 atoms): 97 to 223 s each on 16 vCPUs (AMD EPYC, Intel Xeon).", "r²SCAN relaxation of the superlattice (120 atoms): 640 s on 16 vCPUs (Intel Xeon)."]}